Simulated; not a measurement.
{"formula": "Zr3GeO8", "space_group": "I-42m", "property": "point defect", "of": {"defect": "O vacancy", "site": ["O", "8i", 0.2132, 0.2132, 0.4113]}, "method": {"name": "DD-RSH-CAM supercell at one k-point, with the atoms relaxed from where r²SCAN left them after a search in PBEsol, and corrected for its size, with r²SCAN's changes of energy in a larger supercell of 144 atoms", "program": "VASP 6.6.1, with our DFT code for the band gap and the permittivities, and pydefect 0.10.1 for the correction", "known_error": "Seven anion vacancies' levels were 0.2 eV from measured ones on average; those tests had no larger supercell and no relaxation in the hybrid."}, "notes": ["The study in r²SCAN has these doubts. A charge more negative than −2 would be unusual for this defect, and isn't counted. Its last electrons may be trapped on the host's atoms beside it. Whether a charge more negative than −2 is stable isn't known, since that turns on an energy that this method can't give. The hybrid started only from its structures, so a level beside a charge of −3 isn't settled here either.", "An element's sites are numbered in the order in which the structure lists them.", "The remaining notes are on the crystal's structure and ground state.", "The gap in r²SCAN is typically 20 to 30% too narrow, by our tests."], "caution": "Some of these results are doubtful; see the notes after them.", "structure": {"cell": {"a": 5.015, "c": 10.493}, "sites": [["Zr", "2a", 0, 0, 0], ["Zr", "4d", 0, 0.5, 0.25], ["Ge", "2b", 0, 0, 0.5], ["O", "8i", 0.1961, 0.1961, 0.1598], ["O", "8i", 0.2132, 0.2132, 0.4113]], "relaxed_in": "r²SCAN", "starting_structure": "a measured one from the Crystallography Open Database"}, "values": {"host_band_gap_eV": 6.74, "stable_charges": null, "transition_levels": [{"charges": "+2/0", "above_valence_band_eV": 3.85, "below_conduction_band_eV": 2.89}, {"charges": "0/-1", "above_valence_band_eV": 5.84, "below_conduction_band_eV": 0.9}], "capture_of_a_carrier": {"charge_before": -1, "captures": "hole", "zero_phonon_line_eV": 5.84, "relaxation_energy_eV": 0.88, "mean_phonon_energy_meV": 66, "huang_rhys_factor": 13.3, "classical_barrier_to_nonradiative_capture_eV": 7.02, "emission_peak_if_radiative_eV": 4.96, "emission_width_at_300_K_eV": 0.61}}, "ground_state": {"method": "r²SCAN", "program": "our DFT code", "energy_above_hull_meV_per_atom": 2, "magnetic_order": "none"}, "notes_on_the_results": {"notes": ["Charges from +2 to −4 were calculated, in a supercell of 60 atoms whose images lie 9.5 Å apart. There, at one mean-value k-point, away from Γ, VASP relaxed 29 defect structures with PBEsol, and then, with r²SCAN, the best at each charge that the defect held. A relaxation stops, often at its first step in the second functional, once it is predicted to gain under 4 meV more in the first or 8 meV in the second, and that gain is counted. One that runs out of steps may have up to 50 meV left. The size correction (after Kumagai and Oba) uses a static permittivity of 16 to 27 by axis. Each of two sites of O had its own search through the charges. The numbers here are for the site O2, on which the defect costs least in r²SCAN, to within 0.1 eV, in mid-gap.", "VASP then relaxed the perfect cell and seven of the defect's structures in DD-RSH-CAM, on the same lattice. The perfect cell's atoms moved by up to 0.02 Å, which gained 0.11 eV, and the defect's structures were given the same moves beforehand. The valence-band top is the perfect cell's highest level, moved by r²SCAN's step from its k-point to the true top, and the gap of 6.7 eV is DD-RSH-CAM's by our DFT code. DD-RSH-CAM's share of exact exchange falls from 100% at short range to 21% at long range, which is the inverse of the crystal's electronic permittivity, and is half way between at 0.3 Å. Where a band edge is made of d levels whose shell isn't full, DD-RSH-CAM's gap can be far too wide: by 1 to 3 eV in the monoxides from MnO to NiO (Liu et al., 2020, J. Phys.: Condens. Matter 32, 015502). In our tests it is 0.7 eV too wide in TiO₂, whose shell is empty, and in LiCoO₂, whose cobalt has no moment, it is 6.5 eV where HSE06 gives 4.2.", "With r²SCAN, VASP also relaxed the states that are stable or nearly so in a larger supercell, of 144 atoms whose images lie 11.9 Å apart, and corrected them likewise. That changed their energies by 0.00 eV at +2, −0.02 eV at +1, +0.01 eV at 0, 0.00 eV at −1, −0.03 eV at −2, −0.08 eV at −3 and −0.10 eV at −4. DD-RSH-CAM wasn't run in that cell, and its energies at those charges are given the same changes.", "As the Fermi level rises through the gap, the defect's charge seems to go from +2 to 0, then −1, then −4. (+2/0) lies 3.85 eV above the valence-band top and 2.89 eV below the conduction-band bottom. It takes more than one electron at once (negative U), and there the charge +1 lies 0.54 eV higher. (0/−1) lies 5.84 eV above the valence-band top and 0.90 eV below the conduction-band bottom. (−1/−4) isn't settled, and came out 6.30 eV above the valence-band top and 0.44 eV below the conduction-band bottom. It takes more than one electron at once (negative U), and there the charge −2 lies 0.15 eV higher and −3 lies 0.12 eV higher.", "Counting from the valence-band top, the study from r²SCAN's energies, in HSE06's gap of 5.7 eV, has (+2/0) at 2.91 eV; (0/−1) at 5.16 eV; (−1/−2) at 5.50 eV; (−2/−3) at 5.62 eV. That puts (+2/0) 2.82 eV, (0/−1) 0.56 eV, (−1/−2) 0.22 eV and (−2/−3) 0.11 eV below HSE06's conduction-band bottom. Not all of that study's levels are settled.", "At a charge of +2, its nearest Ge (at first 1.76 Å away) moves about 0.7 Å outwards. At a charge of 0, its nearest Ge (at first 1.76 Å away) moves about 0.25 Å inwards. At a charge of −1, with one unpaired electron and 82% of the atoms' spin on one Zr, its nearest Ge (at first 1.76 Å away) moves about 0.3 Å inwards. At a charge of −4, its nearest Ge (at first 1.76 Å away) moves about 0.35 Å inwards.", "The defect's own relaxation in DD-RSH-CAM gained 0.05 eV at +2, 0.05 eV at +1, 0.02 eV at 0, 0.05 eV at −1, 0.05 eV at −2, 0.21 eV at −3 and 0.91 eV at −4.", "At a charge of −1 the defect can capture a hole from the valence-band top, which frees 5.84 eV. The atoms then move, by 2.0 amu^½ Å in mass-weighted distance, and give 0.88 eV to phonons, so the emission peaks at 4.96 eV. Of that relaxation, 0.35 eV is the correction for the cell's size, mostly for the ions' polarisation beyond it. The motion and its forces are only those within the cell. By the forces that set off that motion, the phonons' mean energy is 66 meV, and so the Huang–Rhys factor is 13. That makes the band 0.57 eV wide at half its height in the cold, and 0.61 eV at 300 K. The two states' parabolas cross 7.0 eV up, which is the classical barrier to capture without light. Any error in DD-RSH-CAM's gap passes into these energies. Stiff modes rule the phonons' mean energy, so the Huang–Rhys factor is a lower bound. This hybrid's light wasn't checked against measurement.", "The levels on the other site are only for information, and are from r²SCAN's energies in the first supercell, counted from HSE06's valence-band top. On O1 it costs 0.36 eV more in mid-gap, and has (+2/+1) at 3.57 eV; (+1/0) at 3.97 eV; (0/−3) at 4.70 eV. Another site is within 0.1 eV of the cheapest somewhere in the gap, and its donor, acceptor and deepest levels may differ from the reported site's by over 0.25 eV, so the real crystal may have both sites' levels.", "In the study in r²SCAN, the last electron at a charge of −1 is bound hardly more deeply, if at all, than one that traps itself in the perfect crystal, which gains 0.50 eV with its self-interaction avoided. So it may belong or pass to the host, and that charge may not be stable."]}, "run_times": {"this_property": ["Our DFT code, r²SCAN DFPT permittivity and Born charges with their ground state (12 atoms, 75 k-points, 75-point k-mesh for the density and further k-points of its own for the field's response): 22 s on 4 vCPUs (Intel Xeon Platinum 8259CL).", "Our DFT code, RPA@r²SCAN dielectric matrix at one q-point with its ground state (12 atoms, 9 k-points, 1,184 empty bands, 150 eV screening cutoff): 29 s on 16 vCPUs (Intel Xeon).", "Our DFT code, DD-RSH-CAM single point (12 atoms, 75 k-points): 29 s on 16 vCPUs (Intel Xeon).", "Our DFT code, DD-RSH-CAM's screened stand-in single point with band energies (12 atoms, 75 k-points, bands at 6 k-points): 72 s on 16 vCPUs (AMD EPYC).", "Our DFT code, r²SCAN single point (12 atoms, 75 k-points): 4 s on 4 vCPUs (AMD EPYC 9R45).", "Our DFT code, HSE06 single point with band energies (12 atoms, 75 k-points, bands at 6 k-points): 53 s on 16 vCPUs (AMD EPYC).", "Our DFT code, r²SCAN single point with band energies (12 atoms, 147 k-points, bands at 4 k-points): 10 s on 4 vCPUs (Intel Xeon 6975P-C).", "Our DFT code, r²SCAN DFPT Γ-point phonons, permittivity and Born charges with their ground state (12 atoms, 75 k-points, 75-point k-mesh for the density and further k-points of its own for the field's response): 77 s on 4 vCPUs (Intel Xeon Platinum 8488C).", "pydefect, finite-size charge corrections, 51 runs: 2 to 3 s each on 4 vCPUs, summing to 1.8 min.", "Its runs, timed or not, include those on the perfect crystal, and the semilocal search for the defect's structures."]}}